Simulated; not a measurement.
{"formula": "SiO2", "space_group": "C222_1", "property": "Pockels effect", "method": {"name": "r²SCAN perturbation theory for χ⁽²⁾, the Raman tensors, the Born charges and the vibrations at Γ, in a clamped cell at 0 K and at low optical frequency", "program": "The DFT code, with our own scripts for combining those by Veithen, Gonze and Ghosez's formula", "known_error": "In our tests on ten bulk crystals with gaps over 1.5 eV in r²SCAN, a main entry was typically 16% from the measured one and 0.6 to 1.3 times it, but three or four times off against films of AlN and GaN, and other entries were rougher."}, "notes": ["r is in Voigt's notation, with x, y and z along a, b and c. Symmetry gives the entries that aren't listed, and all change sign in the inverted crystal.", "Each largest value is over all polarisations of the light and directions of the field. The field's sense, which isn't given, is the one that makes r positive, and its parts' signs follow that.", "A field E changes the refractive index n by −n³rE/2.", "The remaining notes are on the crystal's structure and ground state.", "The gap in r²SCAN is typically 20 to 30% too narrow, by our tests."], "caution": "The crystal's structure or ground state is in some doubt; see the notes after the results.", "structure": {"cell": {"a": 4.932, "b": 8.827, "c": 8.202}, "sites": [["Si", "8c", 0.0914, 0.1639, 0.0628], ["O", "4a", 0.1912, 0, 0], ["O", "4b", 0, 0.1544, 0.25], ["O", "8c", 0.1593, 0.2187, 0.549]], "relaxed_in": "r²SCAN", "starting_structure": "a calculated one from the Materials Project"}, "values": {"largest_r_pm_per_V": 0.22, "largest_n3r_pm_per_V": 0.68, "largest_n3r_over_the_permittivity_along_the_field_pm_per_V": 0.18, "of_the_largest_r": {"light_polarised": "at θ = 52° from z and φ = 55° from x", "field": "at θ = 61° from z and φ = 27° from x", "electrons_part_pm_per_V": 0.17, "ions_part_pm_per_V": 0.05, "clamped_permittivity_along_the_field": 3.84, "vibrations_that_give_most": [{"frequency_cm-1": 226, "part_pm_per_V": 0.05, "kinetic_energy": "89% on O and 11% on Si"}, {"frequency_cm-1": 450, "part_pm_per_V": 0.04, "kinetic_energy": "66% on O and 34% on Si"}]}, "r_pm_per_V": {"r41": -0.21, "r63": -0.18, "r52": -0.16}, "electrons_parts_pm_per_V": {"r41": -0.15, "r63": -0.15, "r52": -0.15}, "ions_parts_pm_per_V": {"r41": -0.06, "r63": -0.03, "r52": -0.01}, "refractive_indices_for_light_polarised": {"along a": 1.467, "along b": 1.467, "along c": 1.469}}, "measured": ["Measured on SiO2 (quartz, P3121): refractive index 1.553 (single crystal, at 450 nm, in the basal plane).", "Measured on SiO2 (α, P3121): refractive index 1.544 (along c, n_infinity, electronic long-wavelength limit).", "Measured on SiO2 (quartz, P3121): refractive index 1.46 (single crystal, at 4300 nm, in the basal plane).", "Measured on SiO2 (hexagonal): refractive index 1.5479 (single crystal, at 768 nm, along c, 291 K).", "Measured on SiO2 (phase not stated): refractive index 1.544 (in the basal plane, birefringent crystal).", "Measured on SiO2 (α-quartz, P3121): refractive index 1.544 (along c, electronic long-wavelength limit, extrapolated from dispersion)."], "ground_state": {"method": "r²SCAN", "program": "dft", "energy_above_hull_meV_per_atom": 9, "magnetic_order": "none"}, "notes_on_the_results": {"notes": ["The electrons' response keeps r²SCAN's own gap, which is about 6.3 eV on its k-mesh, though a mesh can miss the band edges. The cell is clamped, as above its acoustic resonances, so the part that a piezoelectric strain adds is left out.", "The product n³r is largest for about the same light and field as r.", "The ratio of n³r to the clamped permittivity along the field is largest for about the same light and field as r.", "The remaining notes are on the crystal's structure and ground state.", "The crystal's relaxation moved far from the starting structure.", "The crystal lies 9 meV per atom above another structure of this formula, a measured one (COD 9005017) in space group P3_221."]}, "run_times": {"this_property": ["r²SCAN DFPT Raman tensors and χ⁽²⁾ with their ground state (12 atoms, 32 k-points, 75-point k-mesh for the density and further k-points of its own for the field's response): 19 s on 16 vCPUs (AMD EPYC).", "r²SCAN DFPT Γ-point phonons, permittivity and Born charges with their ground state (12 atoms, 48 k-points, further k-points of its own for the field's response): 22 s on 16 vCPUs (AMD EPYC).", "Together these used 11 vCPU-minutes."]}}